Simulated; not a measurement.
{"formula": "Ca2RhCu3", "space_group": "R-3m", "property": "dilute substitutional solute", "of": {"solute": "Sc"}, "method": {"name": "r²SCAN supercell, relaxed in a fixed cell and corrected for its strain", "program": "dft", "known_error": "In pure non-magnetic metals, plain r²SCAN missed 22 measured heats of solution by 0.13 eV on average and up to 0.5, 32 changes of volume by 0.6 Å³ and up to 3.8, with transition metals' the worst, and 18 bindings with a vacancy by 0.07 eV and up to 0.2, and all three heats at saturation were 0.3 to 0.7 eV too high; no compound was checked."}, "notes": ["One atom of Sc took the place of one of Ca or Cu or Rh in a supercell of 48 atoms that repeats every 10.2 Å, and the atoms were relaxed in the fixed cell. Each of three unlike sites was calculated."], "values": {"replaces": "Ca", "heat_of_solution_from_its_element_eV": -0.73, "chemical_potential_of_the_replaced_atom_for_that_heat_from_its_element_eV": -0.38, "heat_of_solution_at_saturation_eV": 0.7, "change_of_volume_Å3_per_solute_atom": -5.4}, "structure": {"cell": {"a": 5.119, "c": 13.334}, "sites": [["Ca", "6c", 0, 0, 0.3741], ["Rh", "3a", 0, 0, 0], ["Cu", "9d", 0.5, 0, 0.5]], "relaxed_in": "r²SCAN", "starting_structure": "a calculated one from the Alexandria database"}, "ground_state": {"method": "r²SCAN", "program": "dft", "energy_above_hull_meV_per_atom": 0, "magnetic_order": "none"}, "notes_on_the_results": {"notes": ["Its heat of solution on Ca is −0.73 eV, counted from hcp Sc (space group P6_3/mmc, ferromagnetic in r²SCAN, unlike the real metal; the moments lower that metal by about 40 meV per Sc atom), so dissolving it gives off heat. That is for the growth of the host that favours the solute most, with a chemical potential, counted from the element at 0 K, of −0.38 eV for Ca, in equilibrium with solid CaCu₅ from the Materials Project and solid CaRhCu from Alexandria. The heat would be 0.40 eV on Cu and 1.35 eV on Rh, in the growth that favours each. So those differences needn't be site preferences. The Sc prefers the site of Ca to that of Cu by 1.23 eV where the host is grown poorest in Ca, the site of Ca to that of Cu by 0.93 eV where it is poorest in Cu, and the site of Ca to that of Cu by 0.89 eV where it is poorest in Rh. At saturation the heat on Ca is 0.70 eV, with chemical potentials, counted from the elements at 0 K, of −1.14 eV for Sc and −0.10 eV for Ca, in equilibrium with solid CaCu₅ from the Materials Project, solid CaCu from the Materials Project and solid ScRh from the Materials Project. The higher the heat at saturation, the less dissolves.", "With the Sc on Ca, relaxing moves the nearest atoms: 3 Rh by 0.15 Å inwards; 9 Cu by 0.04 Å inwards on average; 4 Ca by 0.01 Å outwards on average. The Sc ends 0.06 Å off the site, and as nearest neighbours has 3 Rh at 2.85 Å, 9 Cu at 3.04 to 3.07 Å and 4 Ca at 3.14 to 3.39 Å. By the cell's stress and the host's bulk modulus, each atom of Sc would shrink the crystal by 5.4 Å³, or 32% of a mean atom's volume. The Sc has next to no moment.", "On Cu the Sc would change the volume by +16.3 Å³, and has 4 Cu at 2.63 Å, 2 Rh at 2.65 Å and 4 Ca at 3.19 Å. On Rh it would change the volume by +16.9 Å³, and has 6 Cu at 2.68 Å and 6 Ca at 3.17 Å.", "No site between the atoms was calculated. Each cell was relaxed again after the Sc had been pushed 0.3 Å off its place, so that no symmetry could hold it. That gained no more than 0.02 eV. A lower form may still have been missed. Zero-point motion and the entropy of vibrations are left out."]}, "run_times": {"this_property": ["Choice of a supercell: 3 s on 16 vCPUs (AMD EPYC).", "r²SCAN single point, 3 runs (6 atoms, 12×12×12 k-mesh): 22 to 25 s each on 4 vCPUs (Intel Xeon), summing to 69 s.", "r²SCAN single point, 6 runs (48 atoms): from 22 s (25 k-points, spin-polarised) to 3.8 min (6×6×6 k-mesh) on 16 vCPUs, summing to 10 min.", "r²SCAN relaxation in a fixed cell, 9 runs (48 atoms, 25 k-points): from 12 s to 1.9 min (both of those: 5 steps) on 16 vCPUs, summing to 8.2 min.", "Together these used 5.0 vCPU-hours.", "Its runs, timed or not, include those on the perfect crystal, but not any shared ones behind its elements' energies and its competing phases."]}}